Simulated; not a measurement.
{"formula": "ScHf3Co2", "space_group": "Pmc2_1", "property": "electric field gradients and quadrupole couplings", "method": {"name": "r²SCAN", "program": "dft", "known_error": "In our tests on 74 crystals, 83 quadrupole couplings of various elements lay typically 10% from the measured ones, and within 25% four times in five, though small ones can be far off."}, "notes": ["The gradients are for atoms at rest. Vzz is the tensor's principal value of largest size. A coupling is the size of eQVzz/h, for the isotope's tabulated quadrupole moment Q (Stone, IAEA, INDC(NDS)-0833, 2021). A site's number counts its element's sites in the structure's order.", "Spin–orbit coupling is left out, which can move the gradients at and beside Hf. In our tests it moved some heavy elements' by next to nothing, and Bi's in Bi₂Se₃ by over half.", "The remaining notes are on the crystal's structure and ground state.", "r²SCAN puts the magnetic metals Cr, Fe and Co too low in energy beside many of their compounds, so one that has been made can seem unstable, most of all where that element is among its competing phases."], "caution": "Some of these results are doubtful; see the notes after them.", "structure": {"cell": {"a": 4.41, "b": 7.738, "c": 6.324}, "sites": [["Sc", "2a", 0, 0.0778, 0], ["Hf", "2a", 0, 0.3318, 0.3708], ["Hf", "2b", 0.5, 0.1634, 0.6619], ["Hf", "2b", 0.5, 0.4246, 0.0291], ["Co", "2a", 0, 0.3387, 0.7692], ["Co", "2b", 0.5, 0.1712, 0.2669]], "relaxed_in": "r²SCAN", "starting_structure": "a calculated one from the Alexandria database"}, "values": {"sites": {"Sc": {"Vzz_1e21_V_per_m2": -0.78, "asymmetry": 0.12, "Vzz_axis": "at 47° to its shortest bond (to Co)", "isotope": "45Sc", "quadrupole_coupling_size_MHz": 4.13, "highest_NQR_line_MHz": 0.883}, "Hf1": {"Vzz_1e21_V_per_m2": 11.5, "asymmetry": 0.45, "isotope": "177Hf", "quadrupole_coupling_size_MHz": 936, "highest_NQR_line_MHz": 196}, "Hf2": {"Vzz_1e21_V_per_m2": 9.34, "asymmetry": 0.91, "isotope": "177Hf", "quadrupole_coupling_size_MHz": 761, "highest_NQR_line_MHz": 149}, "Hf3": {"Vzz_1e21_V_per_m2": -8.5, "asymmetry": 0.06, "isotope": "177Hf", "quadrupole_coupling_size_MHz": 693, "highest_NQR_line_MHz": 148}, "Co1": {"Vzz_1e21_V_per_m2": 3.96, "asymmetry": 0.33, "isotope": "59Co", "quadrupole_coupling_size_MHz": 40.2, "highest_NQR_line_MHz": 8.52}, "Co2": {"Vzz_1e21_V_per_m2": 5.31, "asymmetry": 0.52, "isotope": "59Co", "quadrupole_coupling_size_MHz": 53.9, "highest_NQR_line_MHz": 11.2}}}, "ground_state": {"method": "r²SCAN", "program": "dft", "energy_above_hull_meV_per_atom": 65, "magnetic_order": "none"}, "notes_on_the_results": {"notes": ["Among the atoms of Sc, Vzz lies along 2 different directions.", "At Hf1, Hf2, Hf3, Co1 and Co2, a coarser mesh of k-points may change the gradient by up to a quarter, or by 0.04 × 10²¹ V/m² where it is small.", "Where the asymmetry is near 1, Vzz's sign and axis say little."]}, "run_times": {"this_property": ["r²SCAN single point with electric field gradients, 2 runs (12 atoms): 56 s (420 k-points) and 98 s (840 k-points) on 16 vCPUs (Intel Xeon)."]}}